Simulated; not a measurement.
{"material": "I4₁md TaP(001) on P4/mmm Ba₂Nb₅O₉(001)", "family": "joints between two conductors", "design": {"substrate": "Ba2Nb5O9", "film": "TaP", "fit": 1}, "method": "One abrupt interface between two stoichiometric slabs in vacuum, at 0 K, with the film strained to the substrate. Indices are on the axes of each space group's standard setting. Each crystal was relaxed beforehand in r²SCAN+rVV10 in VASP. The learned potential PET-MAD ranked its faces and endings, and with D3 chose the arrangement, and but for magnetic metals and some other magnets set the film's thinning and inner displacements and each slab's far face, which DFT holds as they are. On earlier builds of our DFT code (PAW, 480 eV, dipole correction), r²SCAN+rVV10 first relaxed up to 6 Å on each side of the interface, and the same atoms of each slab alone, for up to three pairs of endings. The reported pair is the one that then had the highest work of separation less the cost of its two cuts, which is the potential's less what the bare slabs gain in DFT. The (001) of TaP is cut with its metal outermost. Wherever its bare slab's outer plane isn't yet wholly of P, the method starts that slab again with its outer bilayer slid and turned over, so that each Ta lies over an atom of P in the next bilayer, and each P over one of Ta. The film is then joined to the substrate again. PET-MAD, with D3, tries 48 placings of the two relaxed slabs as rigid bodies, and r²SCAN+rVV10 relaxes the best. That cell ends 0.23 J/m² below the first, so it's reported, and its positions from the learned potential are that placing's. In the reported joined cell, TaP's outer plane is wholly of P. The other bare slab is the search's own, and may not be its lowest.", "check_against_measurements": {"summary": "The works were compared with published values for 30 pairs. The 6 pairs of solid elements, whose values rest on estimated surface energies, were 0.27 J/m² off (root mean square), but the 24 of a metal on a carbide, nitride or boride, mostly measured as liquid drops and then raised by 28% (the median by which the solid metals' calculated surface energies exceed their liquids' measured surface tensions), were 1.3 J/m² too high on average, and their differences hardly beat predicting none (1.15 against 1.26 J/m²). The work functions of 41 faces, nearly all of elements, were 0.31 eV off, and 0.11 eV too low on average. Works between other compounds, and the distance, are unchecked. About a fifth of the library was added after this comparison: most of its magnets, ordered alloys and semimetals, every crystal of over 24 atoms, and those with Pr, Nd or a noble gas.", "properties": {"work of separation": {"bar": "missed, with an error in a change of 1.18 J/m², against a bar of 0.45 and 1.44 for predicting no change", "least_change_taken_as_resolved": "1.45 J/m²"}, "contact potential": {"bar": "missed, with an error in a change of 0.41 eV, against a bar of 0.30 and 0.82 for predicting no change", "least_change_taken_as_resolved": "0.45 eV"}}}, "warnings": ["Nothing tests how far the two crystals would react in time, or whether this interface could be grown. Other faces, endings or oxygen contents can give very different values."], "caution": "Some of these results are doubtful; see the notes after them.", "substrate": {"formula": "Ba2Nb5O9", "space_group": "P4/mmm", "lattice_lengths_A": [4.168, 4.168, 12.203], "face": "(001)", "cells_in_the_ending": 1, "outer_planes_before_relaxing": "NbO₂, Nb₂O at 2.1 Å", "on_the_relaxed_bare_face": "each element's outermost atom lies at a depth of 0.0 Å for O, 0.1 Å for Nb and 6.1 Å for Ba", "bare_work_function_eV": 3.1}, "film": {"formula": "TaP", "space_group": "I4_1md", "lattice_lengths_A": [3.318, 3.318, 11.35], "face": "(001)", "cells_in_the_ending": 1, "outer_planes_before_relaxing": "Ta, P at 0.9 Å, Ta at 2.8 Å", "on_the_relaxed_bare_face": "each element's outermost atom lies at a depth of 0.0 Å for P and 0.9 Å for Ta", "note": "The lattice lengths are the unstrained crystal's, and the bare levels the strained film's.", "bare_work_function_eV": 4.45}, "fit": "8 cells of TaP(001) on 5 of Ba₂Nb₅O₉(001), with [110] along [120], in 86.9 Å² and 160 atoms; the film is strained by −0.7% and −0.7% in the plane and +0.8% along its normal", "values": {"work_of_separation_J_per_m2": 0.98, "shortest_distance_across_A": 2.69, "contact_potential_eV": 1.34}, "standard_errors": {}, "definitions": {"work_of_separation_J_per_m2": "The energy to part the interface into two relaxed slabs, with the film still strained.", "shortest_distance_across_A": "The shortest distance between an atom of the substrate and one of the film.", "contact_potential_eV": "The film's work function less the substrate's, on the bare faces that join."}, "search": ["the learned potential PET-MAD, with D3's dispersion, relaxed 32 placings of 2 pairs of endings, and has a work of separation of 2.50 J/m² for the first joined cell, against its own bare slabs", "Ba₂Nb₅O₉ ends, before relaxing and in one cell of its face, in NbO₂, Nb₂O at 2.1 Å", "TaP ends, before relaxing and in one cell of its face, in Ta, P at 0.9 Å, Ta at 2.8 Å"], "other_endings": ["ranked 1.46 J/m² behind, before the first pair was started again, was the pair with Ba₂Nb₅O₉ ending in BaO, NbO₂ at 2.1 Å", "only the first pair of endings was started again, so the others' values aren't given"], "bonding": "shortest distance across 2.69 Å (P–Nb, the film's atom first); contacts within 1.17 times their covalent radii and 0.7 Å of both atoms' shortest: P–Nb 4.6 per nm² at 2.69–2.73 Å, Ta–Nb 1.2 per nm² at 3.45 Å", "structure": {"cell_A": [[4.168, 8.336, 0.0], [-8.336, 4.168, 0.0], [0.0, 0.0, 38.4]], "symbols": "Ba O Nb O O O Ba O O Nb Nb Nb O Nb O O Ba O Nb O O O Ba O O Nb Nb Nb O Nb O O Ba O Nb O O O Ba O O Nb Nb Nb O Nb O O Ba O Nb O O O Ba O O Nb Nb Nb O Nb O O Ba O Nb O O O Ba O O Nb Nb Nb O Nb O O P Ta P Ta P Ta P Ta P Ta P Ta P Ta P Ta P Ta P Ta P Ta P Ta P Ta P Ta P Ta P Ta P Ta P Ta P Ta P Ta P Ta P Ta P Ta P Ta P Ta P Ta P Ta P Ta P Ta P Ta P Ta P Ta P Ta P Ta P Ta P Ta P Ta P Ta P Ta P Ta", "substrate_atoms": 80, "positions_from_the_learned_potential_A": [[-4.16, 4.17, 6.79], [-2.09, 6.25, 6.66], [-2.08, 6.25, 8.64], [-4.17, 6.25, 8.62], [-2.08, 4.16, 8.62], [-2.09, 6.25, 10.61], [-4.17, 4.17, 10.76], [-4.17, 6.25, 12.64], [-2.08, 4.17, 12.64], [-2.08, 6.25, 12.75], [-4.17, 6.25, 14.79], [-2.08, 4.17, 14.79], [-4.17, 4.17, 14.7], [-2.08, 6.25, 16.73], [-4.17, 6.25, 16.83], [-2.08, 4.17, 16.83], [-4.16, 8.33, 6.79], [-2.09, 10.41, 6.66], [-2.08, 10.42, 8.64], [-4.17, 10.42, 8.62], [-2.08, 8.33, 8.62], [-2.09, 10.42, 10.61], [-4.17, 8.34, 10.76], [-4.17, 10.42, 12.64], [-2.08, 8.33, 12.64], [-2.08, 10.42, 12.75], [-4.17, 10.42, 14.79], [-2.08, 8.34, 14.79], [-4.17, 8.33, 14.7], [-2.08, 10.42, 16.73], [-4.17, 10.42, 16.83], [-2.08, 8.33, 16.83], [-8.33, 4.17, 6.79], [-6.26, 6.25, 6.66], [-6.25, 6.25, 8.64], [-0.0, 2.08, 8.62], [-6.25, 4.16, 8.62], [-6.25, 6.25, 10.61], [-4.17, 12.5, 10.76], [-0.0, 2.08, 12.64], [-6.25, 4.17, 12.64], [-6.25, 6.25, 12.75], [-0.0, 2.08, 14.79], [-6.25, 4.17, 14.79], [-4.17, 12.5, 14.7], [-6.25, 6.25, 16.73], [-0.0, 2.08, 16.83], [-6.25, 4.17, 16.83], [0.01, 4.17, 6.79], [2.08, 6.25, 6.66], [2.08, 6.25, 8.64], [-0.0, 6.25, 8.62], [-6.25, 8.33, 8.62], [2.08, 6.25, 10.61], [0.0, 4.17, 10.76], [-0.0, 6.25, 12.64], [-6.25, 8.33, 12.64], [2.08, 6.25, 12.75], [0.0, 6.25, 14.79], [-6.25, 8.34, 14.79], [0.0, 4.17, 14.7], [2.08, 6.25, 16.73], [-0.0, 6.25, 16.83], [-6.25, 8.33, 16.83], [0.01, 8.33, 6.79], [-2.09, 2.08, 6.66], [-2.08, 2.08, 8.64], [-0.0, 10.42, 8.62], [2.09, 8.33, 8.62], [-2.09, 2.08, 10.61], [0.0, 8.34, 10.76], [-0.0, 10.42, 12.64], [2.08, 8.33, 12.64], [-2.08, 2.08, 12.75], [0.0, 10.42, 14.79], [2.08, 8.34, 14.79], [0.0, 8.33, 14.7], [-2.08, 2.08, 16.74], [-0.0, 10.42, 16.83], [2.08, 8.33, 16.83], [-1.66, 7.78, 31.74], [-3.74, 8.82, 30.81], [-2.18, 9.35, 28.87], [-3.22, 7.26, 27.89], [-3.75, 8.82, 26.01], [-1.66, 7.78, 25.05], [-3.23, 7.26, 23.18], [-2.19, 9.35, 22.28], [-7.4, 4.14, 19.55], [-3.23, 7.26, 20.48], [-3.74, 3.61, 31.74], [-5.82, 4.65, 30.81], [-4.26, 5.18, 28.87], [-5.31, 3.09, 27.89], [-5.83, 4.66, 26.01], [-3.75, 3.61, 25.05], [-5.31, 3.09, 23.18], [-4.27, 5.18, 22.28], [-2.19, 9.35, 19.55], [-5.31, 3.09, 20.48], [-0.62, 4.65, 31.74], [-2.7, 5.69, 30.81], [-1.14, 6.22, 28.87], [-2.18, 4.14, 27.89], [-2.71, 5.7, 26.01], [-0.62, 4.66, 25.05], [-2.19, 4.14, 23.18], [-1.14, 6.22, 22.28], [-5.31, 8.3, 19.55], [-4.27, 10.39, 20.48], [2.51, 5.69, 31.74], [0.43, 6.74, 30.81], [1.99, 7.26, 28.87], [0.94, 5.18, 27.89], [0.42, 6.74, 26.01], [2.5, 5.7, 25.05], [0.94, 5.18, 23.18], [1.98, 7.26, 22.28], [-1.14, 6.22, 19.55], [-6.35, 6.22, 20.48], [1.47, 8.82, 31.74], [-0.61, 9.86, 30.81], [-3.22, 2.05, 28.87], [-0.1, 8.3, 27.89], [-0.62, 9.87, 26.01], [1.46, 8.82, 25.05], [-0.1, 8.3, 23.18], [-3.23, 2.05, 22.28], [-3.23, 2.05, 19.55], [-2.19, 4.14, 20.48], [0.42, 1.53, 31.74], [-1.66, 2.57, 30.81], [-0.1, 3.09, 28.87], [-1.14, 1.01, 27.89], [-1.66, 2.57, 26.01], [0.42, 1.53, 25.05], [-1.14, 1.01, 23.18], [-0.1, 3.09, 22.28], [-0.1, 3.09, 19.55], [-1.14, 1.01, 20.48], [-4.79, 6.74, 31.74], [1.47, 3.61, 30.81], [-5.31, 8.3, 28.87], [-6.35, 6.22, 27.89], [1.46, 3.61, 26.01], [-4.79, 6.74, 25.05], [-6.35, 6.22, 23.18], [-5.31, 8.3, 22.28], [-4.27, 5.18, 19.55], [0.94, 5.18, 20.48], [-2.7, 10.9, 31.74], [3.55, 7.78, 30.81], [-7.39, 4.14, 28.87], [-4.27, 10.39, 27.89], [3.55, 7.78, 26.01], [-2.71, 10.91, 25.05], [-4.27, 10.39, 23.18], [-7.4, 4.14, 22.28], [1.98, 7.26, 19.55], [-0.1, 8.3, 20.48]], "relaxed_positions_A": [[-4.16, 4.17, 6.79], [-2.09, 6.25, 6.66], [-2.08, 6.25, 8.64], [-4.17, 6.25, 8.62], [-2.08, 4.16, 8.62], [-2.09, 6.25, 10.61], [-4.17, 4.17, 10.76], [-4.17, 6.25, 12.63], [-2.09, 4.17, 12.65], [-2.09, 6.25, 12.78], [-4.18, 6.25, 14.78], [-2.09, 4.16, 14.81], [-4.17, 4.16, 14.73], [-2.06, 6.24, 16.87], [-4.16, 6.28, 16.8], [-2.09, 4.17, 16.86], [-4.16, 8.33, 6.79], [-2.09, 10.41, 6.66], [-2.08, 10.42, 8.64], [-4.17, 10.42, 8.62], [-2.08, 8.33, 8.62], [-2.09, 10.42, 10.61], [-4.17, 8.34, 10.76], [-4.17, 10.42, 12.65], [-2.09, 8.33, 12.63], [-2.09, 10.42, 12.78], [-4.17, 10.42, 14.81], [-2.09, 8.34, 14.78], [-4.17, 8.34, 14.73], [-2.1, 10.39, 16.89], [-4.18, 10.42, 16.86], [-2.07, 8.3, 16.79], [-8.33, 4.17, 6.79], [-6.26, 6.25, 6.66], [-6.25, 6.25, 8.64], [-0.0, 2.08, 8.62], [-6.25, 4.16, 8.62], [-6.25, 6.25, 10.61], [-4.17, 12.5, 10.76], [-0.0, 2.08, 12.63], [-6.25, 4.16, 12.63], [-6.25, 6.25, 12.77], [0.01, 2.08, 14.79], [-6.26, 4.18, 14.78], [-4.17, 12.5, 14.73], [-6.25, 6.24, 16.85], [-0.0, 2.05, 16.8], [-6.22, 4.16, 16.8], [0.01, 4.17, 6.79], [2.08, 6.25, 6.66], [2.08, 6.25, 8.64], [-0.0, 6.25, 8.62], [-6.25, 8.33, 8.62], [2.08, 6.25, 10.61], [0.0, 4.17, 10.76], [-0.0, 6.25, 12.63], [-6.25, 8.34, 12.63], [2.09, 6.25, 12.78], [-0.0, 6.25, 14.78], [-6.25, 8.32, 14.78], [-0.01, 4.17, 14.73], [2.08, 6.27, 16.89], [0.03, 6.26, 16.8], [-6.29, 8.33, 16.8], [0.01, 8.33, 6.79], [-2.09, 2.08, 6.66], [-2.08, 2.08, 8.64], [-0.0, 10.42, 8.62], [2.09, 8.33, 8.62], [-2.09, 2.08, 10.61], [0.0, 8.34, 10.76], [-0.0, 10.42, 12.63], [2.09, 8.33, 12.63], [-2.08, 2.08, 12.78], [0.0, 10.42, 14.79], [2.08, 8.34, 14.79], [-0.0, 8.33, 14.71], [-2.11, 2.09, 16.9], [-0.04, 10.41, 16.8], [2.07, 8.37, 16.8], [-1.64, 7.78, 31.63], [-3.72, 8.83, 30.7], [-2.16, 9.35, 28.76], [-3.21, 7.27, 27.78], [-3.73, 8.83, 25.9], [-1.65, 7.79, 24.94], [-3.21, 7.27, 23.07], [-2.17, 9.36, 22.17], [-7.37, 4.14, 19.47], [-3.21, 7.29, 20.37], [-3.73, 3.62, 31.63], [-5.81, 4.66, 30.7], [-4.25, 5.18, 28.76], [-5.29, 3.1, 27.78], [-5.81, 4.66, 25.9], [-3.73, 3.62, 24.94], [-5.29, 3.1, 23.06], [-4.25, 5.18, 22.18], [-2.15, 9.37, 19.4], [-5.27, 3.1, 20.37], [-0.6, 4.66, 31.63], [-2.68, 5.7, 30.7], [-1.12, 6.22, 28.76], [-2.16, 4.14, 27.78], [-2.69, 5.7, 25.9], [-0.6, 4.66, 24.94], [-2.17, 4.14, 23.07], [-1.13, 6.23, 22.17], [-5.3, 8.31, 19.47], [-4.25, 10.39, 20.36], [2.53, 5.7, 31.63], [0.45, 6.74, 30.7], [2.01, 7.27, 28.76], [0.96, 5.18, 27.78], [0.44, 6.75, 25.9], [2.52, 5.7, 24.94], [0.96, 5.18, 23.07], [2.0, 7.26, 22.17], [-1.14, 6.24, 19.4], [-6.34, 6.23, 20.3], [1.48, 8.83, 31.63], [-0.6, 9.87, 30.7], [-3.2, 2.06, 28.76], [-0.08, 8.31, 27.78], [-0.6, 9.87, 25.9], [1.48, 8.83, 24.94], [-0.08, 8.31, 23.07], [-3.2, 2.06, 22.17], [-3.18, 2.04, 19.41], [-2.17, 4.14, 20.36], [0.44, 1.53, 31.63], [-1.64, 2.57, 30.7], [-0.08, 3.1, 28.76], [-1.12, 1.01, 27.78], [-1.65, 2.58, 25.9], [0.44, 1.54, 24.94], [-1.12, 1.01, 23.07], [-0.09, 3.1, 22.18], [-0.08, 3.09, 19.47], [-1.12, 0.99, 20.37], [-4.77, 6.74, 31.63], [1.49, 3.62, 30.7], [-5.29, 8.31, 28.76], [-6.33, 6.22, 27.78], [1.48, 3.62, 25.9], [-4.77, 6.75, 24.94], [-6.34, 6.23, 23.06], [-5.29, 8.31, 22.18], [-4.26, 5.19, 19.47], [0.94, 5.18, 20.37], [-2.68, 10.91, 31.63], [3.57, 7.78, 30.7], [-7.37, 4.14, 28.76], [-4.25, 10.39, 27.78], [3.56, 7.79, 25.9], [-2.69, 10.91, 24.94], [-4.25, 10.39, 23.07], [-7.38, 4.14, 22.18], [1.98, 7.24, 19.39], [-0.08, 8.31, 20.37]], "largest_force_eV_per_A": 0.064}, "notes_on_the_results": {"warnings": ["TaP has few states at its Fermi level, which its faces, strain or doping can therefore move, and it's calculated without spin–orbit coupling.", "The joined cell has rearranged, moving an atom of Ta in TaP by 2.0 Å, and another search could end elsewhere.", "Alone, the slab of TaP has rearranged, moving an atom of Ta by 2.0 Å, much as in the joined cell. Its bare levels are that slab's, and the work is measured against it.", "The new slab is one more start, and not a search of the face's reconstructions, and the second joined cell is one more placing. A lower joined cell would have a higher work, and could have another line-up and dipole. The comparison with measurements had each search's own bare slabs and joined cell, so it doesn't test a work that is found this way.", "The pairs of endings were ranked before this one was started again, and another could come first if it were too. The standard errors don't allow for that, or for a tie between endings."]}, "run_times": ["structure search with the learned potential PET-MAD and D3 (160 atoms): 253 s on 16 vCPUs (AMD EPYC).", "r²SCAN+rVV10 relaxation of a slab in our DFT code, 3 runs (80 to 160 atoms): 683 to 3,200 s each on 16 vCPUs (AMD EPYC, Intel Xeon).", "r²SCAN+rVV10 single point of a slab in our DFT code (160 atoms): 1,212 s on 60 vCPUs (AMD EPYC).", "r²SCAN+rVV10 single point of a slab in our DFT code, 2 runs (80 atoms): 384 to 440 s each on 16 vCPUs (AMD EPYC).", "r²SCAN+rVV10 relaxation of a slab in our DFT code, 2 runs (80 to 160 atoms): 85 to 333 s each on 16 vCPUs (AMD EPYC).", "r²SCAN+rVV10 single point of a slab in our DFT code (80 atoms): 100 s on 16 vCPUs (AMD EPYC).", "r²SCAN+rVV10 single point of a slab in our DFT code (160 atoms): 584 s on 60 vCPUs (Intel Xeon).", "r²SCAN+rVV10 single point of a slab in our DFT code, 2 runs (160 atoms): 477 to 562 s each on 60 vCPUs (AMD EPYC).", "r²SCAN+rVV10 single point of a slab in our DFT code, 3 runs (80 atoms): 209 to 400 s each on 16 vCPUs (AMD EPYC, Intel Xeon).", "r²SCAN+rVV10 relaxation of a slab in our DFT code, 2 runs (80 to 160 atoms): 129 to 1,244 s each on 16 vCPUs (AMD EPYC, Intel Xeon).", "search of a film's placings with the learned potential PET-MAD and D3 (160 atoms): 82 s on 16 vCPUs (AMD EPYC)."]}